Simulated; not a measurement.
{"subject": "A step of wet etching: the Ge–Ge bond of GeH(GeH₃)₂–GeH₃, attacked in water by water, with 3 further water molecules", "context": "The cluster is a free molecule that stands for one site of germanium, with no lattice to hold it. The etchant is met in rinses and every aqueous bath. Clusters and etchants are crossed systematically, so this needn't be a workable etch, and one step's rate isn't a film's etch rate.", "cluster_smiles": "[GeH3][GeH:1]([GeH3])[GeH3:2]", "etchant_smiles": "[OH2:3]", "numbered_atoms": "1 is the centre, 2 leaves it, and 3 or an atom like it attacks. Protons on N, O, S and halogens are free to move, so the names are of the starting forms.", "total_charge": 0, "method": {"search": "A learned potential (OrbMol-v2), with a correction for the solvent that we fitted to DFT, searched at random for the complexes, intermediates and saddles, with protons passing directly or by way of the other molecules. It kept only paths on which the named etchant breaks the named bond, though a water may bind the centre too, and which leave the cluster's other bonds whole. So an attack by another of the molecules, on another bond or on a capping group may be faster. Most of that search ran on a quicker network that we taught to copy the potential, which then refined the lowest. All structures are closed shells, so no path by way of radicals, or of the solid's own electrons and holes, was searched.", "structures_and_vibrations": "B3LYP-D4 in PySCF, in a C-PCM continuum of water with SMD's radii (but at least 2 Å for metals), then converged the lowest candidates, followed each saddle downhill to both its ends by relaxations in short steps, and gave the vibrations, by differences of its forces. Its basis is def2-SVP on H to F, and def2-TZVP on heavier atoms without the main groups' f functions, with diffuse functions on N, chalcogens and halogens. Every structure, vibration and energy here is from DFT or beyond. ", "energies": "Final energies are single points by PySCF, in the def2-TZVPD basis with density fitting, in SMD's continuum of water at 25 °C, with SMD18's radii for Br and I and at least 2 Å for each metal. Elements past Kr have def2's scalar-relativistic core potentials, and there is no other relativity, no spin–orbit coupling and no counterpoise correction. The second continuum is C-PCM, with 1.2 times the van der Waals radii (1.32 Å for H, and at least 2.4 Å for metals) and no surface tensions. The values in a vacuum are on the same structures. There most ions with two or more negative charges don't bind their last electrons, which only the basis holds in. CCSD(T) is a composite estimate of its basis limit in a vacuum, with ωB97M-V's solvation energy added: Hartree–Fock in quadruple zeta, MP2's correlation extrapolated from triple and quadruple zeta (both by PySCF), and Psi4's DLPNO-CCSD(T) less its local MP2 in triple zeta, with its normal cut-offs, but for a tight one on pairs and looser ones on triples. The bases are jun-cc-pV(n+d)Z for H, B to F and Al to Cl, cc-pwCVnZ for the d block, and aug-cc-pwCVnZ less its highest diffuse shell for the heavier p block, with core potentials from Cu on. The d block's outer cores and the heavier p block's d shells are correlated, and other cores are frozen. On 14 small reactions of ours, the local approximation was 0.014 eV (0.6% of their mean size) from canonical CCSD(T) on average, and at most 0.04 eV (3%), and bound every complex a little too weakly.", "charges_and_bond_orders": "Charges, Wiberg's bond orders (both in intrinsic atomic orbitals) and frontier levels are ωB97M-V's in SMD. Atoms are numbered by their lines in that point's own structure, and angles are in degrees.", "free_energies": "A free energy adds to each method's energy the zero-point and thermal terms of a rigid rotor and harmonic oscillator, with Grimme's free-rotor entropy for soft modes, at 1 mol/L. Each state is the lowest arrangement that was found for it, with no symmetry number or entropy of conformers, so values are for one bond. Changes of conformer and of hydrogen bonds, the moves of protons away from an intermediate's centre or within the reactants' and products' complexes, and a metal's uptake of water are all taken to be fast.", "barriers_and_rates": "The barrier is the largest rise in free energy along the path, from the separate reactants, their complex, or any intermediate that is reached before that rise's top. B3LYP-D4, with estimated thermal terms, judges which minima off the path are so reached. But where such a minimum seemed deep enough to raise the barrier, and its way in lay within about 30 kJ/mol of that top, ωB97M-V at 25 °C settles it for all methods. Every method's barrier is along the path that is lowest by ωB97M-V, which needn't be its own lowest. Rates are Eyring's, with no tunnelling or recrossing. The continuum is that of pure water at 25 °C at every temperature, which is a rough stand-in for a hot or concentrated bath, and its own entropy is counted in the energy. Bringing molecules together costs a gas's entropy here, so a barrier from the separate reactants probably grows too fast with temperature, by roughly 15 kJ/mol in 100 K, and these rates give no reliable activation energy."}, "known_errors": "These calculations missed their check against measurements, in every method. On 31 measured rates of molecules in water, ωB97M-V's barriers are 13 kJ/mol (17%) off on average, which is over a hundredfold in rate. It orders 49 of 53 clearly different pairs of molecules' rates rightly, but its differences are about as far off as the measured ones are large. Against 19 etch rates of Si, Ge and their compounds, each taken as one site's barrier, it's 27 kJ/mol (30%) off, and orders only 16 of 21 clear pairs rightly, so it doesn't predict selectivities. Its 22 activation energies are 30 kJ/mol (51%) too low on average. No molecule tested an oxidation, fluoride's attack on Si, or any bond of Si or Ge but Si–O, and nothing tested HfO₂, ZrO₂, a low-k film or any III–V compound but AlN. For bonds of Ge, ωB97M-V rightly makes SiGe slower than Si in TMAH, but with a barrier 40 kJ/mol (46%) too high. That of Ge in H₂O₂ is 57 (83%) too high, which wrongly makes it slower than Si there, though it really etches far faster. In our own tests, three new searches in place of the one, with an earlier and less thorough way of following them up, moved 102 barriers by 4 kJ/mol (6%) on average, 13 of them by over 10, and by at most 26. Converging and vibrating the structures again in a triple-zeta basis on every atom moved 21 smaller cases' barriers by 1.2 kJ/mol (1.4%) on average, and by at most 4. The forces leave out the grid's response. Adding it, on a finer grid, moved 34 structures' free energies by 0.3 kJ/mol on average (0.4% of a typical barrier), and by at most 3.", "separate_reactants": {"about": "The zero of every level is the cluster alone at 1 mol/L, and the etchant together with its waters at 13.8 mol/L, which is pure water's 55.3 shared among such clusters, each in the continuum.", "cluster": {"centre": "Ge2", "centre's_charge": 0.02, "centre's_neighbours": [{"atoms": "Ge2–Ge4", "group": "GeH₃, which leaves", "length_ang": 2.438, "bond_order": 0.99, "charge": 0.28}, {"atoms": "Ge2–Ge1", "group": "GeH₃", "length_ang": 2.437, "bond_order": 0.99, "charge": 0.28, "angle_from_the_leaving_atom": 110}, {"atoms": "Ge2–Ge3", "group": "GeH₃", "length_ang": 2.438, "bond_order": 0.99, "charge": 0.28, "angle_from_the_leaving_atom": 110}, {"atoms": "Ge2–H8", "group": "H", "length_ang": 1.548, "bond_order": 0.96, "charge": -0.07, "angle_from_the_leaving_atom": 109}], "highest_filled_eV": -9.278, "lowest_empty_eV": 1.232}, "etchant_with_its_waters": {"molecules": "4 H₂O", "highest_filled_eV": -11.552}}, "mechanism": "direct: no adduct of the new group was found to lie on the path", "lowest_path_found": [{"point": "the reactants' complex", "molecules": "Ge₄H₁₀ + 4 H₂O", "free_energy_at_25_C_kJ_per_mol": {"ωB97M-V": 17.6, "PBE0-D3(BJ)": 16.7, "r²SCAN-D4": 17.6, "LC-ωPBE-D3(BJ)": 16.1, "ωB97M-V in C-PCM": 34.3}, "energy_without_thermal_terms_by_ωB97M-V_kJ_per_mol": -25.6, "centre": "Ge2", "centre's_charge": 0.02, "centre's_neighbours": [{"atoms": "Ge2–Ge4", "group": "GeH₃, which leaves", "length_ang": 2.44, "bond_order": 0.99, "charge": 0.27}, {"atoms": "Ge2–Ge1", "group": "GeH₃", "length_ang": 2.437, "bond_order": 0.99, "charge": 0.28, "angle_from_the_leaving_atom": 110}, {"atoms": "Ge2–Ge3", "group": "GeH₃", "length_ang": 2.439, "bond_order": 0.99, "charge": 0.28, "angle_from_the_leaving_atom": 113}, {"atoms": "Ge2–H12", "group": "H", "length_ang": 1.549, "bond_order": 0.96, "charge": -0.06, "angle_from_the_leaving_atom": 108}]}, {"point": "held point 1", "what": "No lower saddle was found for this part, in which Ge2–O5 forms, Ge2–Ge4 breaks and H24 moves from O5 to O7. In its place this is the structure relaxed with Ge2–Ge4 held apart, from which DFT falls to the bonded side when it's let go.", "force_left_on_that_bond_eV_per_ang": 0.11, "free_energy_at_25_C_kJ_per_mol": {"ωB97M-V": 176.7, "PBE0-D3(BJ)": 179.8, "r²SCAN-D4": 175.7, "LC-ωPBE-D3(BJ)": 190.7, "ωB97M-V in C-PCM": 208.5}, "energy_without_thermal_terms_by_ωB97M-V_kJ_per_mol": 142.5, "centre": "Ge2", "centre's_charge": 0.54, "centre's_neighbours": [{"atoms": "Ge2–Ge4", "group": "GeH₃, which leaves", "length_ang": 4.396, "bond_order": 0, "charge": -0.48}, {"atoms": "Ge2–Ge1", "group": "GeH₃", "length_ang": 2.446, "bond_order": 0.96, "charge": 0.25, "angle_from_the_leaving_atom": 66}, {"atoms": "Ge2–Ge3", "group": "GeH₃", "length_ang": 2.44, "bond_order": 0.98, "charge": 0.28, "angle_from_the_leaving_atom": 74}, {"atoms": "Ge2–O5", "group": "OH", "length_ang": 1.88, "bond_order": 0.66, "charge": -0.8, "hydrogen_bonds_accepted": 1, "angle_from_the_leaving_atom": 166}, {"atoms": "Ge2–H12", "group": "H", "length_ang": 1.545, "bond_order": 0.94, "charge": -0.07, "angle_from_the_leaving_atom": 91}], "other_imaginary_modes_counted_as_real_per_cm": ["29i", "14i"]}, {"point": "intermediate 1", "what": "an intermediate with the bond broken and a new group on the centre", "molecules": "Ge₃H₈O + GeH₃⁻ + H₃O⁺ + 2 H₂O", "free_energy_at_25_C_kJ_per_mol": {"ωB97M-V": 166.5, "PBE0-D3(BJ)": 163.3, "r²SCAN-D4": 157.4, "LC-ωPBE-D3(BJ)": 176.7, "ωB97M-V in C-PCM": 184.5}, "energy_without_thermal_terms_by_ωB97M-V_kJ_per_mol": 124.8, "centre": "Ge2", "centre's_charge": 0.54, "centre's_neighbours": [{"atoms": "Ge2–Ge4", "group": "GeH₃, which leaves", "length_ang": 4.232, "bond_order": 0, "charge": -0.32}, {"atoms": "Ge2–Ge1", "group": "GeH₃", "length_ang": 2.439, "bond_order": 0.97, "charge": 0.29, "angle_from_the_leaving_atom": 161}, {"atoms": "Ge2–Ge3", "group": "GeH₃", "length_ang": 2.439, "bond_order": 0.98, "charge": 0.27, "angle_from_the_leaving_atom": 76}, {"atoms": "Ge2–O6", "group": "OH", "length_ang": 1.879, "bond_order": 0.67, "charge": -0.78, "hydrogen_bonds_accepted": 2, "angle_from_the_leaving_atom": 85}, {"atoms": "Ge2–H12", "group": "H", "length_ang": 1.544, "bond_order": 0.94, "charge": -0.08, "angle_from_the_leaving_atom": 48}]}, {"point": "saddle 1", "what": "Between the two ends of its descents, H25 moves from O5 to O7.", "unstable_mode_per_cm": "596i", "that_mode_mostly_changes": ["O7–H25", "O5–H25"], "free_energy_at_25_C_kJ_per_mol": {"ωB97M-V": 159.2, "PBE0-D3(BJ)": 154.0, "r²SCAN-D4": 149.2, "LC-ωPBE-D3(BJ)": 169.8, "ωB97M-V in C-PCM": 178.9}, "energy_without_thermal_terms_by_ωB97M-V_kJ_per_mol": 127.1, "note": "By ωB97M-V, with the thermal terms, it lies under a neighbouring minimum, and so is no barrier from that side.", "centre": "Ge2", "centre's_charge": 0.53, "centre's_neighbours": [{"atoms": "Ge2–Ge4", "group": "GeH₃, which leaves", "length_ang": 4.167, "bond_order": 0, "charge": -0.36}, {"atoms": "Ge2–Ge1", "group": "GeH₃", "length_ang": 2.442, "bond_order": 0.97, "charge": 0.26, "angle_from_the_leaving_atom": 79}, {"atoms": "Ge2–Ge3", "group": "GeH₃", "length_ang": 2.439, "bond_order": 0.97, "charge": 0.29, "angle_from_the_leaving_atom": 82}, {"atoms": "Ge2–O7", "group": "OH", "length_ang": 1.888, "bond_order": 0.65, "charge": -0.75, "hydrogen_bonds_accepted": 1, "angle_from_the_leaving_atom": 49}, {"atoms": "Ge2–H12", "group": "H", "length_ang": 1.541, "bond_order": 0.95, "charge": -0.07, "angle_from_the_leaving_atom": 149}], "other_changing_bonds": [{"atoms": "O5–H25", "length_ang": 1.185, "bond_order": 0.44}, {"atoms": "O7–H25", "length_ang": 1.235, "bond_order": 0.4}]}, {"point": "intermediate 2", "what": "an intermediate with the bond broken and a new group on the centre", "molecules": "Ge₃H₉O⁺ + GeH₃⁻ + 3 H₂O", "free_energy_at_25_C_kJ_per_mol": {"ωB97M-V": 159.3, "PBE0-D3(BJ)": 157.0, "r²SCAN-D4": 153.1, "LC-ωPBE-D3(BJ)": 170.7, "ωB97M-V in C-PCM": 180.1}, "energy_without_thermal_terms_by_ωB97M-V_kJ_per_mol": 121.0, "centre": "Ge2", "centre's_charge": 0.53, "centre's_neighbours": [{"atoms": "Ge2–Ge4", "group": "GeH₃, which leaves", "length_ang": 4.361, "bond_order": 0, "charge": -0.3}, {"atoms": "Ge2–Ge1", "group": "GeH₃", "length_ang": 2.439, "bond_order": 0.98, "charge": 0.29, "angle_from_the_leaving_atom": 66}, {"atoms": "Ge2–Ge3", "group": "GeH₃", "length_ang": 2.441, "bond_order": 0.97, "charge": 0.29, "angle_from_the_leaving_atom": 117}, {"atoms": "Ge2–O6", "group": "OH₂", "length_ang": 1.915, "bond_order": 0.6, "charge": -0.69, "hydrogen_bonds_accepted": 0, "angle_from_the_leaving_atom": 41}, {"atoms": "Ge2–H12", "group": "H", "length_ang": 1.542, "bond_order": 0.95, "charge": -0.07, "angle_from_the_leaving_atom": 123}]}, {"point": "saddle 2", "what": "Between the two ends of its descents, H23 moves from O7 to Ge4.", "unstable_mode_per_cm": "726i", "that_mode_mostly_changes": ["O7–H23", "Ge4–H23"], "free_energy_at_25_C_kJ_per_mol": {"ωB97M-V": 153.4, "PBE0-D3(BJ)": 149.2, "r²SCAN-D4": 142.7, "LC-ωPBE-D3(BJ)": 161.0, "ωB97M-V in C-PCM": 172.1}, "energy_without_thermal_terms_by_ωB97M-V_kJ_per_mol": 122.3, "note": "By ωB97M-V, with the thermal terms, it lies under a neighbouring minimum, and so is no barrier from that side.", "centre": "Ge2", "centre's_charge": 0.53, "centre's_neighbours": [{"atoms": "Ge2–Ge4", "group": "GeH₃, which leaves", "length_ang": 4.31, "bond_order": 0, "charge": -0.18}, {"atoms": "Ge2–Ge1", "group": "GeH₃", "length_ang": 2.44, "bond_order": 0.98, "charge": 0.28, "angle_from_the_leaving_atom": 67}, {"atoms": "Ge2–Ge3", "group": "GeH₃", "length_ang": 2.441, "bond_order": 0.97, "charge": 0.28, "angle_from_the_leaving_atom": 118}, {"atoms": "Ge2–O7", "group": "OH₂", "length_ang": 1.893, "bond_order": 0.63, "charge": -0.72, "hydrogen_bonds_accepted": 0, "angle_from_the_leaving_atom": 40}, {"atoms": "Ge2–H12", "group": "H", "length_ang": 1.544, "bond_order": 0.94, "charge": -0.07, "angle_from_the_leaving_atom": 124}], "other_changing_bonds": [{"atoms": "Ge4–H23", "length_ang": 1.926, "bond_order": 0.45}, {"atoms": "O7–H23", "length_ang": 1.168, "bond_order": 0.46}]}, {"point": "the products' complex", "molecules": "Ge₃H₈O + GeH₄ + 3 H₂O", "free_energy_at_25_C_kJ_per_mol": {"ωB97M-V": 41.2, "PBE0-D3(BJ)": 52.7, "r²SCAN-D4": 44.4, "LC-ωPBE-D3(BJ)": 42.7, "ωB97M-V in C-PCM": 55.2}, "energy_without_thermal_terms_by_ωB97M-V_kJ_per_mol": 3.3, "centre": "Ge2", "centre's_charge": 0.57, "centre's_neighbours": [{"atoms": "Ge2–Ge4", "group": "GeH₄, which leaves", "length_ang": 4.551, "bond_order": 0, "charge": 0.38}, {"atoms": "Ge2–Ge1", "group": "GeH₃", "length_ang": 2.451, "bond_order": 0.96, "charge": 0.25}, {"atoms": "Ge2–Ge3", "group": "GeH₃", "length_ang": 2.442, "bond_order": 0.97, "charge": 0.26}, {"atoms": "Ge2–O7", "group": "OH", "length_ang": 1.841, "bond_order": 0.73, "charge": -0.85, "hydrogen_bonds_accepted": 1}, {"atoms": "Ge2–H12", "group": "H", "length_ang": 1.548, "bond_order": 0.94, "charge": -0.09}]}], "barrier": {"at_25_C_kJ_per_mol": {"ωB97M-V": 176.7, "PBE0-D3(BJ)": 179.8, "r²SCAN-D4": 175.7, "LC-ωPBE-D3(BJ)": 190.7, "ωB97M-V in C-PCM": 208.5}, "range_over_the_methods_kJ_per_mol": 32.8, "that_range_as_percent_of_ωB97M-V's_barrier": 19, "by_ωB97M-V_it_runs": "from the separate reactants to held point 1", "its_parts_by_ωB97M-V_kJ_per_mol": {"energy_in_a_vacuum": 314.7, "the_continuum": -172.1, "zero_point_energy": -4.6, "thermal_enthalpy": 2.7, "minus_T_times_entropy": 36.1}, "the_same_rise_by_the_structures'_B3LYP-D4_kJ_per_mol": 184.0}, "rates": [{"celsius": 25, "barrier_by_ωB97M-V_kJ_per_mol": 176.7, "log10_of_the_rate_per_second_in_pure_water": {"ωB97M-V": -18.2, "PBE0-D3(BJ)": -18.7, "r²SCAN-D4": -18.0, "LC-ωPBE-D3(BJ)": -20.6, "ωB97M-V in C-PCM": -23.7}}, {"celsius": 80, "barrier_by_ωB97M-V_kJ_per_mol": 184.2, "log10_of_the_rate_per_second_in_pure_water": {"ωB97M-V": -14.4, "PBE0-D3(BJ)": -14.8, "r²SCAN-D4": -14.2, "LC-ωPBE-D3(BJ)": -16.4, "ωB97M-V in C-PCM": -19.1}}, {"celsius": 160, "barrier_by_ωB97M-V_kJ_per_mol": 195.3, "log10_of_the_rate_per_second_in_pure_water": {"ωB97M-V": -10.6, "PBE0-D3(BJ)": -11.0, "r²SCAN-D4": -10.5, "LC-ωPBE-D3(BJ)": -12.3, "ωB97M-V in C-PCM": -14.4}}], "another_path": {"mechanism": "direct: no adduct of the new group was found to lie on the path", "points": ["the reactants' complex", {"point": "held point 2", "what": "No lower saddle was found for this part, in which Ge2–O6 forms and Ge2–Ge4 breaks. In its place this is the structure relaxed with Ge2–Ge4 held apart, from which DFT falls to the bonded side when it's let go.", "force_left_on_that_bond_eV_per_ang": 0.03, "free_energy_at_25_C_kJ_per_mol": {"ωB97M-V": 178.3, "PBE0-D3(BJ)": 185.0, "r²SCAN-D4": 180.7, "LC-ωPBE-D3(BJ)": 196.4, "ωB97M-V in C-PCM": 204.5}, "energy_without_thermal_terms_by_ωB97M-V_kJ_per_mol": 141.1, "centre": "Ge2", "centre's_charge": 0.53, "centre's_neighbours": [{"atoms": "Ge2–Ge4", "group": "GeH₃, which leaves", "length_ang": 4.799, "bond_order": 0, "charge": -0.49}, {"atoms": "Ge2–Ge1", "group": "GeH₃", "length_ang": 2.438, "bond_order": 0.98, "charge": 0.3, "angle_from_the_leaving_atom": 59}, {"atoms": "Ge2–Ge3", "group": "GeH₃", "length_ang": 2.444, "bond_order": 0.97, "charge": 0.28, "angle_from_the_leaving_atom": 69}, {"atoms": "Ge2–O6", "group": "OH₂", "length_ang": 1.94, "bond_order": 0.57, "charge": -0.68, "hydrogen_bonds_accepted": 0, "angle_from_the_leaving_atom": 142}, {"atoms": "Ge2–H12", "group": "H", "length_ang": 1.54, "bond_order": 0.96, "charge": -0.06, "angle_from_the_leaving_atom": 118}], "other_imaginary_modes_counted_as_real_per_cm": ["3i"]}, "intermediate 2", "saddle 2", "the products' complex"], "barrier_at_25_C_kJ_per_mol": {"ωB97M-V": 178.3, "PBE0-D3(BJ)": 185.0, "r²SCAN-D4": 180.7, "LC-ωPBE-D3(BJ)": 196.4, "ωB97M-V in C-PCM": 204.5}}, "net_reaction": {"about": "That bond's reaction with the neutral reagent, between separate molecules in the continuum with no explicit water, each at 1 mol/L but for water, which is pure. Against eight measured equilibria, ωB97M-V's net reactions are 28 kJ/mol (109%) too favourable for the four in which HF replaces a borate's OH, and 6 (47%) off on average for the rest.", "smiles": "O + [GeH3][GeH]([GeH3])[GeH3] >> [GeH4] + [OH][GeH]([GeH3])[GeH3]", "free_energy_at_25_C_kJ_per_mol": {"ωB97M-V": 14.8, "PBE0-D3(BJ)": 26.7, "r²SCAN-D4": 15.5, "LC-ωPBE-D3(BJ)": 20.4, "CCSD(T)": 21.9, "ωB97M-V in C-PCM": 16.1}, "energy_without_thermal_terms_by_ωB97M-V_kJ_per_mol": 35.4}, "other_saddles_or_held_points": {"about": "These are the structures' own B3LYP-D4 energies, with no thermal terms, above the reactants' complex. None is on the paths above.", "list": [{"between": ["the products' complex", "an intermediate with the bond broken and a new group on the centre"], "is_a_saddle": true, "energy_kJ_per_mol": 157.0, "changing_bonds_ang": ["Ge–O 2.74", "Ge–H 1.89", "O–H 1.21"]}, {"between": ["the reactants' complex", "the products' complex"], "is_a_saddle": true, "energy_kJ_per_mol": 175.7, "changing_bonds_ang": ["Ge–Ge 3.10", "Ge–O 2.02", "Ge–H 2.62"]}]}, "starts_in_the_search": 8760, "doubts": ["Some of these results are doubtful; see the notes after them."], "series": ["Ge–GeH₃, with H or GeH₃ on the centre, in which what changes is the number of GeH₃ groups on the centre", "GeH–GeH₃, with SiH₃ or GeH₃ on the centre, in which what changes is the number of GeH₃ groups on the centre", "MH with three M′H₃ groups, one of which leaves, in which what changes is the elements M and M′", "GeH(GeH₃)₂–GeH₃ with each etchant"], "structures_ang": {"the separate cluster": ["Ge -1.952 -0.707 1.010", "Ge -0.328 0.468 -0.377", "Ge 1.312 1.591 1.034", "Ge 0.790 -1.099 -1.873", "H -2.678 0.264 1.966", "H -1.239 -1.776 1.866", "H -3.017 -1.417 0.147", "H -1.069 1.530 -1.226", "H 0.633 2.601 1.985", "H 2.067 0.556 1.895", "H 2.350 2.356 0.183", "H 1.827 -0.380 -2.762", "H 1.528 -2.177 -1.052", "H -0.224 -1.810 -2.795"], "the reactants' complex": ["Ge 2.851 -1.914 0.036", "Ge 2.131 0.113 -1.110", "Ge 0.613 -0.436 -2.938", "Ge 1.161 1.679 0.489", "O -1.287 -1.539 0.389", "O -2.007 -0.478 2.813", "O -2.215 0.738 -0.845", "O -2.663 1.908 1.612", "H 3.873 -1.599 1.150", "H 3.498 -2.919 -0.942", "H 1.635 -2.606 0.691", "H 3.380 0.790 -1.730", "H 1.411 -0.866 -4.189", "H -0.332 -1.591 -2.555", "H -0.251 0.786 -3.320", "H 0.231 2.693 -0.209", "H 0.350 0.937 1.568", "H 2.283 2.470 1.199", "H -1.945 2.527 1.815", "H -0.324 -1.613 0.309", "H -2.767 -0.977 3.148", "H -1.733 -0.946 1.984", "H -1.548 1.243 -1.335", "H -1.534 -0.744 -0.145", "H -2.445 1.091 2.127", "H -2.366 1.251 -0.012"], "held point 1": ["Ge -0.610 1.472 1.960", "Ge -1.579 -0.175 0.434", "Ge -0.091 -1.900 -0.442", "Ge 0.458 -1.932 3.912", "O -2.039 0.760 -1.131", "O 1.917 1.529 -0.689", "O -0.025 1.569 -2.398", "O 0.566 -0.225 -4.173", "H -1.388 1.520 3.289", "H -0.688 2.860 1.286", "H 0.865 1.145 2.249", "H -2.932 -0.734 0.927", "H -0.350 -3.245 0.258", "H 1.379 -1.495 -0.228", "H -0.350 -2.067 -1.954", "H 0.630 -0.986 5.201", "H 1.979 -1.718 3.435", "H 0.797 -3.277 4.728", "H -2.660 1.485 -0.954", "H 0.739 1.569 -1.724", "H 1.848 2.253 -0.045", "H 1.841 0.719 -0.158", "H 0.191 0.871 -3.106", "H -0.884 1.255 -1.888", "H 0.035 -0.154 -4.983", "H 0.350 -1.100 -3.807"], "saddle 1": ["Ge 1.753 -0.171 1.077", "Ge 0.704 1.615 -0.217", "Ge -0.087 3.532 1.067", "Ge -2.638 -0.187 1.500", "O -0.423 -1.204 -2.169", "O -0.639 -2.910 -0.143", "O -0.841 0.881 -1.016", "O 2.139 -1.020 -2.864", "H 3.016 0.382 1.767", "H 2.156 -1.352 0.171", "H 0.771 -0.674 2.150", "H 1.503 2.003 -1.477", "H -1.156 4.296 0.263", "H -0.691 3.055 2.399", "H 1.101 4.470 1.356", "H -2.304 -1.752 1.676", "H -4.194 -0.360 1.817", "H -2.219 0.188 2.994", "H -0.491 -1.892 -1.439", "H -1.227 -2.467 0.504", "H 2.506 -1.797 -3.316", "H 0.224 -2.947 0.301", "H -1.504 0.632 -0.288", "H 2.635 -0.961 -2.031", "H -0.632 -0.171 -1.629", "H 0.537 -1.187 -2.455"], "saddle 2": ["Ge -1.305 -2.704 -0.255", "Ge 0.794 -1.793 0.591", "Ge 2.411 -1.053 -1.082", "Ge -2.608 0.735 1.371", "O -0.844 1.030 -1.854", "O 1.282 2.601 -1.113", "O 0.295 -0.299 1.642", "O 1.799 1.819 1.419", "H -2.267 -3.032 0.901", "H -1.971 -1.709 -1.220", "H -0.970 -4.001 -1.019", "H 1.442 -2.707 1.653", "H 3.178 -2.301 -1.563", "H 3.405 -0.049 -0.474", "H 1.692 -0.413 -2.280", "H -2.989 1.312 -0.060", "H -3.118 1.949 2.243", "H -3.836 -0.240 1.550", "H -1.562 1.113 -1.197", "H -0.569 0.101 -1.789", "H 2.020 2.334 -1.682", "H 0.523 2.034 -1.400", "H -0.806 0.081 1.547", "H 0.894 0.518 1.562", "H 1.480 2.519 2.009", "H 1.630 2.152 0.496"], "the products' complex": ["Ge -2.671 -0.524 1.144", "Ge -0.637 0.431 2.123", "Ge -0.125 2.701 1.382", "Ge -0.577 0.619 -2.424", "O 2.179 -1.746 -1.732", "O 0.478 -2.828 0.132", "O 0.792 -0.649 1.695", "O 2.512 0.476 -0.140", "H -3.264 0.426 0.085", "H -2.380 -1.882 0.476", "H -3.733 -0.740 2.245", "H -0.696 0.338 3.668", "H 1.104 3.258 2.130", "H -1.334 3.615 1.665", "H 0.167 2.718 -0.130", "H 0.761 1.346 -2.646", "H -0.822 -0.365 -3.583", "H -1.717 1.651 -2.383", "H 2.960 -2.315 -1.797", "H -0.441 -2.846 -0.176", "H 2.028 1.200 -0.567", "H 0.518 -2.052 0.754", "H 1.413 -0.191 1.075", "H 2.453 -0.276 -0.780", "H -0.531 -0.149 -1.098", "H 1.564 -2.218 -1.116"], "held point 2": ["Ge 1.917 -0.200 -2.128", "Ge 0.631 1.189 -0.592", "Ge 0.325 0.480 1.727", "Ge 4.353 -1.423 0.942", "O -2.064 -1.354 -1.001", "O -1.146 1.025 -1.353", "O -3.356 -0.369 1.234", "O -2.985 2.120 0.072", "H 1.475 0.131 -3.567", "H 1.633 -1.679 -1.821", "H 3.413 0.104 -1.956", "H 0.824 2.707 -0.772", "H 1.537 0.917 2.565", "H 0.178 -1.050 1.769", "H -0.954 1.138 2.282", "H 5.456 -2.119 1.888", "H 5.374 -0.287 0.433", "H 4.676 -2.391 -0.302", "H -2.542 -1.157 -0.160", "H -1.359 -1.975 -0.759", "H -1.861 1.549 -0.837", "H -1.473 0.055 -1.301", "H -2.810 -0.398 2.037", "H -4.222 -0.714 1.501", "H -3.263 1.295 0.537", "H -3.759 2.406 -0.437"]}, "notes_on_the_results": {"doubts": ["The highest point of the climb is held point 1, and no saddle, so the barrier is only a rough one."]}, "run_times": ["search by a learned potential (OrbMol-v2) plus a model of solvation (26 atoms): 838 s on 32 vCPUs (AMD EPYC).", "convergence of saddles, with the descents to their ends, by B3LYP-D4 in C-PCM water, in PySCF, 7 runs (26 atoms): 840 to 2,047 s each on 8 vCPUs (AMD EPYC, Intel Xeon).", "relaxation of the lowest candidates by B3LYP-D4 in C-PCM water, in PySCF, 6 runs (14 to 26 atoms): 34 to 573 s each on 8 vCPUs (AMD EPYC, Intel Xeon).", "vibrations by B3LYP-D4 in C-PCM water, in PySCF, 8 runs (26 atoms): 541 to 622 s each on 32 vCPUs (AMD EPYC, Intel Xeon).", "search by a learned potential (OrbMol-v2) plus a model of solvation, 3 runs (12 to 14 atoms): 18 to 287 s each on 16 vCPUs (AMD EPYC).", "vibrations by B3LYP-D4 in C-PCM water, in PySCF, 2 runs (12 to 14 atoms): 192 to 214 s each on 16 vCPUs (AMD EPYC).", "relaxation of the lowest candidates by B3LYP-D4 in C-PCM water, in PySCF, 4 runs (3 to 12 atoms): 17 to 133 s each on 4 vCPUs (AMD EPYC).", "vibrations by B3LYP-D4 in C-PCM water, in PySCF, 3 runs (3 to 12 atoms): 7 to 235 s each on 4 vCPUs (AMD EPYC, Intel Xeon).", "search by a learned potential (OrbMol-v2) plus a model of solvation, 2 runs (3 to 5 atoms): 10 to 15 s each on 4 vCPUs (AMD EPYC).", "def2-TZVPD single points in PySCF, in four functionals in SMD water, and in ωB97M-V also in C-PCM and a vacuum, 13 runs (3 to 26 atoms): 18 to 1,291 s each on 4 vCPUs (AMD EPYC)."]}